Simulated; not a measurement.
{"material": "amorphous SiO₂/largely crystalline HfO₂ with an oxide layer of 75% Ca and 25% Nb", "family": "dipole layers between amorphous silica and largely crystalline hafnia", "design": {"dopant": "Nb", "codopant": "Ca", "share": 75}, "added_cations_1e14_per_cm2": {"Ca": 5.44, "Nb": 1.81}, "method": "Learned potentials made this structure. NEP89 quenched the two films, and PET-MAD relaxed them, and then, with every mass set to 25 u, melted the middle of the stack at 5000 K, held it at 3200 K for 4.5 ps, cooled it to 1400 K in 9 ps and then to 100 K, and relaxed it. r²SCAN at 500 eV (PAW, Γ point, dipole correction) then relaxed it for up to 12 steps, towards 0.12 eV/Å. Atoms tagged 0 stayed where the potentials put them, and those tagged 2 moved as one body. The undoped stacks' and crystalline oxides' values were calculated beforehand in the DFT code, with the same PAW files. A threshold shift is the vacuum step of a blank, which is the same stack with a layer of HfO₂, less this stack's.", "check_against_measurements": "This method missed its check: for six elements, differences between mean shifts were 0.32 V off, where 0.25 was allowed and predicting no change gives 0.44. That supports a large change's direction, and not its size. The other quantities are unchecked. No measured shift was compared for Ca. No measured shift was compared for Nb.", "limits": "There is no silicon channel, gate metal or fixed charge, and the layer was put at the interface by hand. The potentials have no explicit long-range electrostatics. PET-MAD's energies favour large dipoles more than r²SCAN's do, so it probably exaggerates differences between layers. The slab's free faces can set its gap. The melt's height is fixed by an assumed volume for each oxide, which the added thickness mostly repeats.", "note": "This is one small glass. Its step scatters from glass to glass by 0.6 to 1.2 V, depending on the layer, so only the mean of many is a prediction. A state's shares are as the DFT code divides it among the atoms, and another division would give other shares.", "zero_of_the_shifts": "The blank only adds HfO₂ to HfO₂, which should shift nothing, yet its vacuum step lies 0.26 ± 0.05 V from that of the stack with no layer, for an unknown cause. So the zero of these shifts is unsure by about that much, and those from the blank were mostly more negative than the measured ones.", "threshold_shift_of_all_cells_V": {"mean": -0.777, "standard_error": 0.077, "cells": 128, "mean_from_the_stack_with_no_layer": -0.513}, "r2SCAN": {"vacuum_step_hafnia_less_silica_eV": -1.389, "slab_gap_eV": 3.728, "highest_filled_state_shares": {"O": 0.96, "Si": 0.0, "Hf": 0.03, "Ca": 0.01, "Nb": 0.0}, "lowest_empty_state_shares": {"O": 0.33, "Si": 0.0, "Hf": 0.08, "Ca": 0.02, "Nb": 0.57}, "threshold_shift_V": -0.112, "largest_force_left_eV_per_angstrom": 0.102, "dopants": {"Ca": {"effective_coordination_number": 5.12, "oxygen_bond_angstrom": 2.375, "share_of_its_oxygens_on_Si": 0.38, "share_of_its_oxygens_on_Hf": 0.73}, "Nb": {"effective_coordination_number": 4.83, "oxygen_bond_angstrom": 1.939, "share_of_its_oxygens_on_Si": 0.09, "share_of_its_oxygens_on_Hf": 0.73}}, "Si_O_Si_bridges": 42, "oxygens_on_one_Si": 12, "O_O_bonds": 0}, "structure_from_the_learned_potentials": {"cell_angstrom": [10.5, 10.5, 29.0], "elements": "O Si O O O O Si O O O Si O O O Si O O Si O Si O Si O O O Si O Si Si O Si Si O O O O Si O O O O O Si O O O O O Si Si Si Si O O O O O O O O Si O O Si Si Si O O Si O Si O O Hf O Hf Hf Hf Hf O Hf O Hf Hf O O Hf O Hf O Hf O Hf O O Hf O O O Hf O Hf O O O O O O O O O O Hf O O O O O O O O O O O Hf Hf Hf O Hf O O Hf O O O O Hf O Hf O Hf O O O O O O O Ca O Ca Nb Ca O O O Ca Nb Ca O Ca O O", "tags": "0101000010011010010001010111010000100011110111101101010110111110100100111122112212211212121122221111122122211221212221111222122111121211122221211111111111111111111", "positions_angstrom": [[2.121, 7.28, 5.237], [6.125, 9.394, 9.787], [10.264, 1.556, 7.972], [5.743, 3.266, 9.993], [2.691, 8.242, 7.727], [8.355, 8.876, 6.792], [4.831, 10.38, 6.121], [0.05, 10.174, 6.012], [6.122, 2.197, 12.259], [6.27, 8.581, 8.36], [0.687, 0.964, 6.749], [7.429, 10.491, 16.37], [1.123, 2.182, 10.008], [10.127, 7.461, 5.608], [6.429, 9.158, 16.324], [0.096, 8.623, 8.024], [5.405, 4.219, 6.387], [6.16, 4.823, 9.743], [1.073, 3.748, 7.577], [0.381, 2.865, 8.732], [3.674, 9.359, 5.543], [8.75, 4.167, 10.279], [3.021, 3.514, 5.714], [6.188, 5.802, 11.041], [0.8, 4.905, 5.254], [3.812, 5.128, 14.439], [2.873, 3.881, 14.941], [5.902, 3.166, 13.562], [0.868, 6.426, 5.821], [4.634, 9.006, 10.316], [1.425, 3.586, 6.002], [3.498, 0.993, 8.344], [4.831, 1.484, 5.647], [4.603, 10.494, 7.714], [6.48, 0.537, 10.071], [6.742, 6.724, 6.63], [9.913, 8.779, 6.562], [4.023, 2.496, 7.946], [3.207, 0.816, 9.938], [10.418, 7.727, 11.919], [7.093, 8.468, 10.754], [2.595, 6.137, 14.011], [6.857, 8.356, 6.874], [2.647, 8.331, 12.01], [2.43, 10.292, 14.566], [10.027, 4.008, 9.387], [7.69, 4.821, 9.254], [1.055, 6.288, 7.44], [1.235, 8.392, 11.177], [4.208, 8.802, 11.879], [1.317, 7.613, 8.33], [6.601, 7.234, 11.688], [0.813, 2.128, 5.599], [7.874, 7.002, 12.724], [2.126, 0.716, 7.491], [1.049, 9.952, 10.722], [1.767, 1.318, 12.4], [6.137, 9.443, 5.878], [8.158, 2.698, 10.731], [1.437, 7.399, 9.904], [1.788, 0.94, 10.82], [9.186, 5.244, 11.399], [4.954, 4.564, 13.387], [5.452, 5.758, 7.001], [6.622, 2.076, 10.728], [3.242, 7.932, 6.209], [4.287, 6.706, 6.394], [4.534, 10.142, 12.661], [4.372, 2.923, 6.403], [5.309, 5.519, 8.607], [9.446, 6.491, 12.398], [5.246, 7.65, 12.5], [9.375, 1.694, 17.93], [4.323, 0.3, 14.534], [2.57, 3.348, 21.742], [4.32, 4.762, 22.227], [1.01, 4.835, 14.637], [9.576, 3.018, 19.651], [4.32, 10.009, 22.241], [6.074, 5.874, 21.947], [5.869, 8.309, 19.715], [9.569, 3.344, 21.746], [0.82, 4.759, 22.227], [2.545, 8.305, 19.552], [2.553, 1.777, 18.004], [2.57, 0.622, 21.945], [9.739, 8.411, 19.643], [4.319, 8.635, 23.713], [0.849, 0.553, 18.164], [7.816, 3.386, 23.7], [4.18, 0.481, 18.39], [5.764, 9.238, 17.868], [9.571, 2.093, 23.329], [2.569, 8.596, 21.757], [4.317, 3.39, 23.698], [0.821, 10.008, 22.241], [0.67, 5.66, 16.293], [7.234, 3.68, 14.27], [0.772, 1.918, 19.729], [0.906, 5.681, 18.315], [7.796, 9.453, 19.95], [7.822, 4.76, 22.231], [0.82, 6.194, 23.758], [6.622, 6.762, 18.703], [4.321, 0.951, 23.758], [6.067, 3.35, 21.743], [6.068, 8.597, 21.758], [2.534, 4.406, 18.079], [7.847, 4.472, 20.031], [0.821, 0.95, 23.759], [0.823, 3.388, 23.698], [5.132, 9.08, 15.318], [2.57, 7.341, 23.337], [4.351, 4.393, 20.128], [7.826, 6.194, 23.761], [9.57, 0.617, 21.95], [6.072, 0.622, 21.947], [9.653, 4.281, 18.096], [2.468, 7.074, 17.846], [4.326, 0.807, 16.458], [9.299, 6.793, 18.497], [9.572, 5.872, 21.943], [9.568, 8.593, 21.756], [4.32, 6.195, 23.757], [6.025, 3.003, 19.675], [7.819, 10.007, 22.243], [6.071, 2.098, 23.328], [7.987, 5.182, 16.416], [2.554, 3.142, 19.635], [6.085, 1.404, 18.308], [4.234, 7.236, 19.856], [2.571, 2.098, 23.327], [4.237, 1.935, 19.841], [2.569, 5.874, 21.942], [0.879, 7.179, 19.818], [0.81, 9.741, 20.035], [7.86, 0.473, 18.434], [7.821, 0.948, 23.763], [9.572, 7.34, 23.337], [0.82, 8.635, 23.713], [6.072, 7.343, 23.338], [4.338, 9.735, 20.077], [7.816, 8.634, 23.714], [6.144, 4.129, 18.011], [0.27, 2.89, 14.59], [10.052, 5.896, 13.745], [4.998, 2.212, 14.502], [0.823, 4.471, 20.09], [4.157, 3.015, 16.554], [0.522, 0.568, 16.134], [6.83, 6.044, 14.775], [7.9, 5.433, 18.209], [3.064, 7.809, 15.758], [7.43, 7.977, 15.915], [2.505, 9.709, 18.065], [9.651, 9.614, 18.028], [4.43, 5.725, 18.25], [0.89, 0.992, 14.243], [9.326, 9.362, 15.701], [7.871, 1.874, 19.975], [8.791, 3.104, 15.902], [4.603, 5.846, 15.678], [10.022, 10.476, 13.771]]}, "structure_after_r2SCAN": {"cell_angstrom": [10.5, 10.5, 29.0], "elements": "O Si O O O O Si O O O Si O O O Si O O Si O Si O Si O O O Si O Si Si O Si Si O O O O Si O O O O O Si O O O O O Si Si Si Si O O O O O O O O Si O O Si Si Si O O Si O Si O O Hf O Hf Hf Hf Hf O Hf O Hf Hf O O Hf O Hf O Hf O Hf O O Hf O O O Hf O Hf O O O O O O O O O O Hf O O O O O O O O O O O Hf Hf Hf O Hf O O Hf O O O O Hf O Hf O Hf O O O O O O O Ca O Ca Nb Ca O O O Ca Nb Ca O Ca O O", "tags": "0101000010011010010001010111010000100011110111101101010110111110100100111122112212211212121122221111122122211221212221111222122111121211122221211111111111111111111", "positions_angstrom": [[2.121, 7.28, 5.237], [6.128, 9.36, 9.799], [10.264, 1.556, 7.972], [5.745, 3.244, 9.997], [2.691, 8.242, 7.727], [8.355, 8.876, 6.792], [4.831, 10.38, 6.121], [0.05, 10.174, 6.012], [6.132, 2.106, 12.245], [6.27, 8.581, 8.36], [0.687, 0.964, 6.749], [7.453, 10.162, 16.459], [1.108, 2.154, 10.009], [10.127, 7.461, 5.608], [6.459, 8.835, 16.345], [0.096, 8.623, 8.024], [5.405, 4.219, 6.387], [6.164, 4.799, 9.736], [1.073, 3.748, 7.577], [0.381, 2.865, 8.732], [3.674, 9.359, 5.543], [8.743, 4.13, 10.269], [3.021, 3.514, 5.714], [6.22, 5.755, 11.05], [0.8, 4.905, 5.254], [3.864, 4.927, 14.53], [2.894, 3.669, 14.936], [5.978, 2.989, 13.607], [0.868, 6.426, 5.821], [4.633, 8.958, 10.308], [1.425, 3.586, 6.002], [3.498, 0.993, 8.344], [4.831, 1.484, 5.647], [4.603, 10.494, 7.714], [6.471, 0.501, 10.052], [6.742, 6.724, 6.63], [9.913, 8.779, 6.562], [4.023, 2.496, 7.946], [3.201, 0.804, 9.933], [10.439, 7.655, 11.918], [7.099, 8.43, 10.765], [2.671, 5.985, 14.147], [6.857, 8.356, 6.874], [2.658, 8.272, 12.01], [2.511, 10.266, 14.569], [10.039, 4.009, 9.395], [7.693, 4.789, 9.235], [1.055, 6.288, 7.44], [1.248, 8.346, 11.179], [4.221, 8.736, 11.872], [1.317, 7.613, 8.33], [6.626, 7.188, 11.702], [0.813, 2.128, 5.599], [7.904, 6.941, 12.737], [2.126, 0.716, 7.491], [1.06, 9.901, 10.712], [1.745, 1.248, 12.399], [6.137, 9.443, 5.878], [8.153, 2.656, 10.698], [1.446, 7.368, 9.896], [1.777, 0.902, 10.813], [9.174, 5.178, 11.418], [5.039, 4.4, 13.488], [5.452, 5.758, 7.001], [6.617, 2.035, 10.711], [3.242, 7.932, 6.209], [4.287, 6.706, 6.394], [4.566, 10.07, 12.658], [4.372, 2.923, 6.403], [5.309, 5.519, 8.607], [9.474, 6.42, 12.41], [5.255, 7.586, 12.485], [9.421, 1.314, 17.989], [4.428, 0.111, 14.568], [2.599, 2.898, 21.792], [4.349, 4.312, 22.278], [1.037, 4.664, 14.638], [9.615, 2.624, 19.697], [4.349, 9.56, 22.292], [6.103, 5.424, 21.998], [5.881, 7.932, 19.75], [9.598, 2.894, 21.796], [0.849, 4.31, 22.278], [2.57, 7.914, 19.59], [2.578, 1.393, 18.045], [2.598, 0.172, 21.996], [9.778, 8.014, 19.688], [4.348, 8.186, 23.764], [0.877, 0.184, 18.172], [7.845, 2.937, 23.751], [4.2, 0.1, 18.416], [5.717, 8.792, 17.849], [9.6, 1.644, 23.38], [2.598, 8.146, 21.808], [4.345, 2.94, 23.749], [0.85, 9.558, 22.292], [0.636, 5.329, 16.339], [7.352, 3.461, 14.259], [0.802, 1.503, 19.773], [0.919, 5.29, 18.369], [7.83, 9.034, 19.993], [7.851, 4.31, 22.282], [0.848, 5.744, 23.809], [6.634, 6.366, 18.778], [4.349, 0.501, 23.809], [6.096, 2.9, 21.794], [6.096, 8.148, 21.809], [2.543, 4.013, 18.124], [7.88, 4.053, 20.09], [0.85, 0.5, 23.81], [0.852, 2.939, 23.749], [5.202, 8.845, 15.285], [2.599, 6.891, 23.388], [4.377, 3.969, 20.175], [7.854, 5.744, 23.812], [9.599, 0.167, 22.001], [6.101, 0.172, 21.998], [9.663, 3.889, 18.123], [2.496, 6.671, 17.909], [4.425, 0.542, 16.512], [9.308, 6.383, 18.604], [9.6, 5.422, 21.994], [9.597, 8.144, 21.807], [4.349, 5.745, 23.808], [6.053, 2.564, 19.737], [7.848, 9.558, 22.294], [6.099, 1.648, 23.379], [7.976, 4.869, 16.482], [2.575, 2.736, 19.685], [6.128, 0.916, 18.464], [4.26, 6.843, 19.914], [2.6, 1.649, 23.378], [4.244, 1.522, 19.889], [2.598, 5.424, 21.993], [0.913, 6.772, 19.867], [0.863, 9.325, 20.076], [7.932, 0.08, 18.517], [7.849, 0.499, 23.814], [9.6, 6.89, 23.388], [0.849, 8.185, 23.764], [6.101, 6.893, 23.389], [4.348, 9.335, 20.109], [7.844, 8.184, 23.765], [6.19, 3.695, 18.077], [0.291, 2.729, 14.614], [10.115, 5.8, 13.74], [5.11, 2.017, 14.565], [0.834, 4.058, 20.132], [4.063, 2.723, 16.599], [0.544, 0.331, 16.15], [6.914, 5.774, 14.793], [7.902, 5.036, 18.279], [3.191, 7.58, 15.95], [7.485, 7.688, 15.904], [2.539, 9.301, 18.037], [9.712, 9.217, 18.052], [4.466, 5.33, 18.333], [0.922, 0.847, 14.241], [9.364, 9.136, 15.693], [7.933, 1.46, 20.05], [8.855, 2.83, 15.958], [4.662, 5.568, 15.804], [10.076, 10.298, 13.779]]}, "run_times": ["melt and quench of 2 cells with the learned potential PET-MAD, 64 runs (163 atoms): 3,437 to 7,328 s each on 4 vCPUs (AMD EPYC).", "r²SCAN relaxation, 128 runs (163 atoms): 124 to 927 s each on 16 vCPUs (AMD EPYC, Intel Xeon).", "HSE06 single point, 4 runs (163 atoms): 582 to 1,084 s each on 16 vCPUs (AMD EPYC, Intel Xeon)."]}